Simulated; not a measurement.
{"material": "amorphous Ta₉₃Si₇ oxide", "nominal_atomic_percent": {"O": 71.14, "Si": 2.02, "Ta": 26.84}, "how_its_cells_were_made": "The learned potential PET-MAD-S 1.6 cooled 6 melts of about 97 atoms (starting temperature 4400 to 4500 K) at 96 to 98 K/ps, with its pressure corrected to DFT's, to 45% of their starting temperature, and then to 300 K in a few ps. VASP, in r²SCAN+rVV10 without spin, then relaxed each glass's atoms and volume at 0 K. Springs kept the hot anions from pairing. So fast a quench leaves more disorder than a real glass has, and the composition may really crystallise or unmix.", "cell": "Number 5 of 6. One cell's values scatter about the glass's.", "atoms_in_the_cell": {"O": 69, "Si": 2, "Ta": 26}, "structure": {"method": "A learned potential's quench, last relaxed in r²SCAN+rVV10 by our DFT code.", "cubic_cell_side_angstrom": 11.214, "positions_angstrom": {"O": [[6.06, 9.53, 1.52], [2.02, 4.38, 4.75], [2.14, 1.16, 1.04], [3.53, 6.93, 6.86], [0.77, 8.41, 2.96], [6.63, 10.97, 8.98], [9.69, 2.55, 1.3], [8.2, 4.83, 2.48], [4.68, 4.44, 2.88], [4.48, 2.25, 11.02], [2.18, 2.81, 9.9], [7.97, 3.41, 6.65], [3.26, 8.25, 10.16], [0.0, 9.21, 9.9], [8.16, 4.95, 8.8], [6.66, 0.62, 0.2], [0.81, 3.12, 2.69], [7.2, 0.32, 5.47], [6.28, 6.62, 3.14], [4.04, 3.67, 6.36], [4.15, 10.7, 11.02], [6.07, 1.99, 7.62], [8.93, 2.44, 3.8], [9.72, 6.5, 10.61], [9.72, 1.16, 6.01], [5.77, 5.4, 7.55], [11.02, 1.63, 8.58], [3.28, 2.27, 3.23], [9.15, 10.44, 8.52], [1.81, 4.67, 7.47], [9.78, 7.84, 1.82], [2.43, 9.02, 5.51], [7.03, 2.83, 9.76], [3.29, 5.54, 9.45], [0.06, 3.14, 6.63], [1.72, 6.07, 2.84], [4.53, 0.62, 5.91], [0.97, 6.74, 5.43], [8.3, 9.13, 10.72], [0.33, 10.71, 7.3], [3.78, 7.44, 3.83], [10.19, 5.64, 6.85], [2.14, 1.81, 7.27], [10.5, 4.6, 4.35], [5.65, 0.69, 2.64], [10.82, 4.35, 9.28], [8.69, 7.64, 8.42], [1.18, 0.94, 4.76], [7.06, 9.26, 6.93], [7.11, 6.54, 0.74], [4.43, 7.7, 1.24], [2.7, 4.32, 0.96], [6.29, 2.66, 4.64], [10.11, 0.29, 10.9], [5.7, 9.39, 4.3], [8.18, 11.09, 2.12], [5.31, 4.87, 0.21], [4.13, 0.96, 8.88], [2.77, 10.47, 3.01], [6.51, 3.12, 1.84], [1.55, 0.01, 9.76], [6.03, 8.47, 9.72], [4.59, 3.58, 8.77], [10.72, 5.22, 1.64], [1.23, 7.24, 0.21], [4.49, 9.43, 7.05], [0.41, 6.71, 8.75], [2.07, 8.78, 8.02], [11.21, 0.24, 2.41]], "Si": [[6.62, 11.08, 1.61], [3.16, 8.55, 6.89]], "Ta": [[0.44, 4.9, 5.81], [0.31, 6.91, 1.73], [3.79, 4.1, 10.67], [2.89, 0.93, 10.58], [3.85, 5.19, 7.61], [9.71, 6.04, 8.62], [9.74, 0.71, 1.42], [7.64, 9.27, 8.76], [5.31, 2.5, 3.13], [8.1, 1.98, 5.41], [4.74, 8.89, 10.97], [6.33, 5.07, 1.84], [9.79, 3.9, 2.71], [0.37, 1.14, 6.41], [5.94, 1.31, 9.76], [1.94, 7.74, 4.22], [0.86, 3.29, 8.55], [10.85, 10.95, 9.12], [1.36, 8.0, 9.59], [5.24, 8.1, 2.91], [5.83, 10.28, 5.92], [2.34, 4.08, 2.91], [8.62, 7.55, 0.38], [4.09, 1.94, 7.15], [1.86, 0.75, 2.93], [6.79, 3.86, 8.1]]}}, "density": {"method": "The volume that VASP's r²SCAN+rVV10 gave after the learned potential's quench.", "known_error": "It was 4% from the measured density (root mean square) in 45 oxide glasses and dense films.", "g_per_cm3": 6.91}, "thermal_conductivity": {"method": "Calculated by the harmonic theory of Allen and Feldman, in r²SCAN+rVV10 without spin, by our plane-wave PAW DFT code. That relaxed the cell's atoms again at its volume, to 0.003 eV/Å, and found its force constants by perturbation theory, at 500 eV and Γ. They were interpolated to 4×4×4 wavevectors, with the long-ranged forces of the Born charges. A mode's diffusivity sums its couplings to the others by the heat flux, and we gave that sum's delta function a Gaussian's standard deviation of 1.1 meV, which is four spacings of the lower half of the modes. The modes have Bose–Einstein statistics, and the structure is frozen at every temperature. Anharmonicity, the long free paths of sound waves, any electrons' heat and a film's interfaces are left out.", "known_error": "It usually reads low, and it failed its check on films. For about 55 bulk oxide glasses at room temperature, it gave a median 0.8 of the measured value, and 0.65 to 1.1 for eight in ten. About a quarter of those were measured as diffusivities, which we multiplied by our own heat capacities. For 19 oxide and nitride films the median was 0.8 too, but that range was 0.5 to 1.6, and it predicted the changes between one laboratory's films no better than assuming none. In–Zn and In–Ga–Zn oxides read 0.45 to 0.75, and no oxide of Hf or Zr could be checked. Other temperatures are nearly unchecked, and the cold values can be much lower still, as Si₃N₄'s was at 100 K.", "at_300_k_w_per_m_k": 0.618, "along_x_y_and_z_at_300_k_w_per_m_k": [0.697, 0.567, 0.59], "by_temperature_w_per_m_k": {"100 K": 0.339, "150 K": 0.447, "200 K": 0.522, "250 K": 0.577, "300 K": 0.618, "400 K": 0.673, "500 K": 0.705, "600 K": 0.726}}, "dielectric_response": {"method": "Perturbation theory in r²SCAN+rVV10 by our DFT code, on a shifted 2×2×2 mesh, with the ions' part from the harmonic modes at Γ. One soft mode can dominate that part in a cell.", "known_error": "These weren't themselves checked against measurements. In 356 oxide cells both constants were a median 2% above those of a method in VASP, whose static constant erred by about 25% against measured oxides. That one was 1.6 to 1.8 times too high for five of nine films with much La or Zr, and only 0.4 to 0.6 of the four highest measured constants, those of Nb₂O₅, SrTa₂O₆, LaLuO₃ and a bismuth borate.", "electronic_dielectric_constant": 3.98, "static_dielectric_constant": 16.7, "mean_born_charges_e": {"O": -2.42, "Si": 4.27, "Ta": 6.11}}, "run_times": ["r²SCAN+rVV10 relaxation, perturbation theory with a field and Allen–Feldman sums in our DFT code (97 atoms): 598 s on 16 vCPUs (AMD EPYC)."]}